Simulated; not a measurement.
{"formula": "ScInMo2O8", "space_group": "P-3m1", "property": "electric field gradients and quadrupole couplings", "method": {"name": "r²SCAN+U (U = 2.7 eV on Mo)", "program": "dft", "known_error": "In our tests on 74 crystals, none a known magnet or with a U, 83 quadrupole couplings lay typically 10% from the measured ones, but small ones can be far off, and in four salts with nearly degenerate d orbitals Fe's Mössbauer splittings were mostly 1.6 to 3 times too large."}, "notes": ["The gradients are for atoms at rest. Vzz is the tensor's principal value of largest size. A coupling is the size of eQVzz/h, for the isotope's tabulated quadrupole moment Q (Stone, IAEA, INDC(NDS)-0833, 2021). A site's number counts its element's sites in the structure's order.", "Spin–orbit coupling is left out, which can move the gradients at and beside In. In our tests it moved some heavy elements' by next to nothing, and Bi's in Bi₂Se₃ by over half.", "The remaining notes are on the crystal's structure and ground state.", "In our tests on oxides, the gap in r²SCAN with a U missed measured ones by 0.5 eV on average, and was about as often too wide as too narrow."], "values": {"sites": {"Sc": {"Vzz_1e21_V_per_m2": -0.91, "asymmetry": 0.0, "isotope": "45Sc", "quadrupole_coupling_size_MHz": 4.86, "highest_NQR_line_MHz": 1.04}, "In": {"Vzz_1e21_V_per_m2": -4.77, "asymmetry": 0.0, "Vzz_axis": "along c", "isotope": "115In", "quadrupole_coupling_size_MHz": 89.0, "highest_NQR_line_MHz": 14.8}, "Mo": {"Vzz_1e21_V_per_m2": 1.68, "asymmetry": 0.0, "isotope": "95Mo", "quadrupole_coupling_size_MHz": 0.892, "highest_NQR_line_MHz": 0.268}, "O1": {"Vzz_1e21_V_per_m2": 0.37, "asymmetry": 0.0, "isotope": "17O", "quadrupole_coupling_size_MHz": 0.229, "highest_NQR_line_MHz": 0.069}, "O2": {"Vzz_1e21_V_per_m2": 2.7, "asymmetry": 0.1, "isotope": "17O", "quadrupole_coupling_size_MHz": 1.67, "highest_NQR_line_MHz": 0.5}}}, "structure": {"cell": {"a": 5.82, "c": 7.285}, "sites": [["Sc", "1a", 0, 0, 0], ["In", "1b", 0, 0, 0.5], ["Mo", "2d", "1/3", "2/3", 0.2497], ["O", "2d", "1/3", "2/3", 0.4859], ["O", "6i", 0.1655, 0.8345, 0.1725]], "relaxed_in": "r²SCAN+U (U = 2.7 eV on Mo)", "starting_structure": "a calculated one from the Open Quantum Materials Database"}, "ground_state": {"method": "r²SCAN+U", "program": "dft", "energy_above_hull_meV_per_atom": 150, "magnetic_order": "none"}, "notes_on_the_results": {"notes": ["By Löwdin's projections, In's p orbital along the axis of Vzz holds 0.25 electrons, and the two across it 0.17 each on average. These counts move charge from anions to cations, so they compare only between sites with like neighbours, and to about 0.03 electron. In our tests an imbalance of under 0.2 electron followed the gradient poorly."]}, "run_times": {"this_property": ["r²SCAN+U single point with electric field gradients (12 atoms, 240 k-points): 13 s on 4 vCPUs (AMD EPYC).", "r²SCAN+U single point (12 atoms, 240 k-points): 14 s on 4 vCPUs (AMD EPYC).", "Together these used 1.8 vCPU-minutes."]}}